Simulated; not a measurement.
{"formula": "ScAgZnSn", "space_group": "Pmmm", "property": "optical response and colour of a metal", "method": {"name": "r²SCAN", "program": "dft", "known_error": "In our tests on 21 metals, its reflectance near 633 nm missed the measured one by 4 percentage points in the median, but by 19 to 28 in copper, TiN and AuAl₂, and in an earlier test by 38 in VN."}, "notes": ["The spectrum is that of independent particles, without local fields or spin–orbit coupling. The free electrons' damping isn't calculated, but taken as 0.1 eV. The transitions between bands are smeared by 0.1 eV, and their lifetimes, which would smooth peaks and dips, are left out.", "A reflectance is a flat surface's at normal incidence, and the colour is that of its mirror reflection in daylight. They and ε are means over polarisations. The film is free-standing and has that mean ε, and the sunlight is AM1.5G. The sphere is far smaller than the wavelength, and a value for a range is a mean over photon energy.", "r²SCAN puts the filled d bands of Ag too high, so any transitions from them begin too low, in a true metal by some tenths of an eV.", "The lowest plasmon is taken as the first energy at which ε₁ rises through zero with an ε₂ under 2, or under 5 if that zero is sharp. The strongest peak of energy loss can lie far higher. Over 8 eV ε₁ often grazes zero, so the plasmon can be many eV wide, and another zero could have counted. Its energy hasn't been tested against measurement.", "The remaining notes are on the crystal's structure and ground state.", "r²SCAN puts grey tin, the reference for Sn, about 0.1 eV per atom too far below white tin, the metal (against the real difference in Mehl et al., arXiv:2010.07168). So a metal's formation energy can be about 0.1 eV too high for each Sn atom, as our fit to measured intermetallics also finds, with a wide scatter. That changes its energy above the hull only where elemental Sn is a competing phase."], "structure": {"cell": {"a": 4.213, "b": 4.157, "c": 4.38}, "sites": [["Sc", "1a", 0, 0, 0], ["Ag", "1g", 0, 0.5, 0.5], ["Zn", "1d", 0.5, 0, 0.5], ["Sn", "1f", 0.5, 0.5, 0]], "relaxed_in": "r²SCAN", "starting_structure": "a calculated one from the Alexandria database"}, "values": {"unscreened_plasma_energy_of_free_electrons_eV": 5.7, "least_unscreened_plasma_energy_over_polarisations_eV": 5.44, "polarisation_of_plasmon_and_onset": "none, as they are those of the mean ε", "lowest_plasmon_eV": 12.87, "interband_onset_eV": null, "reflectance_percent": {"450 nm": 52, "550 nm": 55, "633 nm": 54, "650 nm": 54}, "permittivity_at_633_nm": {"ε1": -1.8, "ε2": 20}, "interband_ε2": {"0.5 eV": 34, "0.75 eV": 30, "1 eV": 25, "1.25 eV": 19, "1.5 eV": 17, "2 eV": 19, "3 eV": 12, "5 eV": 8.3}, "plasmonic_quality_−ε1/ε2_at_633_nm": 0.09, "colour_CIELAB": {"L*": 79, "a*": -1, "b*": 3, "C*": 3}, "sunlight_absorbed_by_an_opaque_piece_percent": 39, "daylight_through_a_10_nm_film_percent": 25, "width_of_hyperbolic_range_eV": 0.0, "absorption_of_a_small_sphere_in_water_um2_per_um3": {"400 to 700 nm": 17, "700 to 1350 nm": 6.6}, "mean_interband_ε2_from_800_to_2500_nm": 25}, "ground_state": {"method": "r²SCAN", "program": "dft", "energy_above_hull_meV_per_atom": 66, "magnetic_order": "none"}, "notes_on_the_results": {"notes": ["The free electrons' plasma energy is 5.70 eV (5.4 along a, 5.7 along b and 6.0 along c). With the transitions between bands, the lowest plasmon lies at 12.87 eV, where the mean ε₁ rises through zero and ε₂, with the free electrons' part, is 0.69.", "The mean ε₂ of the transitions between bands is already over 1 at 0.3 eV, the lowest energy that is looked at, so no onset is given. A clear window, in which it stays under 1 just above the plasmon, is looked for only where the plasmon lies under 5 eV.", "At 633 nm, by axis, ε is 1.6 + 15i along a, −1.9 + 20i along b and −5.1 + 24i along c. Depending on the polarisation, it reflects 47% along a, 55% along b and 61% along c, a contrast of 14 points.", "The absorption of a small sphere of it in water has no strong, clear peak between 0.5 and 5 eV, but rises to 65 μm² per μm³ by 5 eV. The sphere's plasmon needs ε₁ near −3.5 and a small ε₂.", "From 1.55 eV to 3.57 eV, ε₁ is negative for one polarisation and positive for another, and that is the widest of several such stretches. But to count as hyperbolic it has to be larger in size than ε₂ in both, and no such range is 0.05 eV wide. Within that stretch it comes nearest at 2.12 eV, where ε is 2.2 + 15i along a, −3.3 + 21i along b and −6.2 + 21i along c."]}, "run_times": {"this_property": ["r²SCAN single point with independent-particle optics (4 atoms, 700 k-points, 175-point k-mesh for the optics, 58 bands, k·p interpolation between the k-points): 37 s on 4 vCPUs (AMD EPYC)."]}}